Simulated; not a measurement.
{"defect": "a vacancy of O", "place": "7.0 Å from the electrode's outer plane at interface 2, in the monoclinic HfO₂", "stack": "monoclinic HfO₂(010) between TiN(001) electrodes with 3.7 more O per nm²", "series": ["A vacancy of O (4-fold in the interior), in a stack of monoclinic HfO₂(010) between TiN(001) electrodes with 3.7 more O per nm², by its depth"], "model": "The clean cell has 296 atoms and an area of 107 Å², with sides of 10.6 and 10.7 Å. It repeats the electrode and the oxide with no vacuum, so it's a shorted capacitor with two interfaces, whose outer planes of metal are 21.8 Å apart. The electrode is 5 atomic planes of rock-salt TiN(001). It's strained by +2.5% and −3.0% in the plane, to fit the oxide, which has r²SCAN's lattice. The oxide has 4 O atoms beyond its formula for each interface. From interface 1 to 2, its planes of 8 cations have 12, 16, 16, 16, 16, 16, 16 and 12 O atoms before, between and after them. The learned potential PET-MAD annealed its faces from 2200 K, with springs that kept the electrode whole and the layers from mixing. r²SCAN took the lowest of 3 such stacks, tried 14 local disturbances on it (none of the last round lowered it by over 0.06 eV), and relaxed its atoms and period. It is one model, and a real interface has many structures. ", "method": "Plane-wave PAW DFT, with waves that fade out about a cutoff of 510 eV and end at 561, a shifted 2×2×1 k-mesh and 0.2 eV of Gaussian smearing, extrapolated to none. The meta-GGA r²SCAN and the screened hybrid HSE06 each relaxed all the atoms, and the meta-GGA LAK is a single point on r²SCAN's structures. Each functional's last run had a search for lower electronic states, and a free spin unless a note says otherwise. A hybrid gives the oxide the widest gap of these, and is the least suited to the metal. The learned potential PET-MAD relaxed 11 starts at this site. r²SCAN relaxed 1 of the resulting forms and the unrelaxed site, and then the lowest with its ions moved as for a higher and a lower charge. HSE06 began from r²SCAN's lowest, from any near rival of another charge, from the unrelaxed site, and with those moves if a level lay near the Fermi level. Before r²SCAN's lowest form was chosen, another learned potential relaxed 64 distortions of the best so far, which gave no new form to try. The lattice is the clean stack's. Every formation energy includes r²SCAN's step to a 4×4×1 mesh, which is −0.02 eV. The oxide's band edges are its bulk's in the same functional, lined up by the potential at its inner atoms. The cell is neutral, so any charge on the defect comes from the electrodes, whose Fermi level sets it. Every value is for this cell's 9.4 × 10¹³ defects per cm², with no correction to a lone defect. Inside the oxide that density favours smaller charges, lowers a positive defect's levels and raises a negative one's. No value has vibrations or temperature.", "known_errors": "Against 10 measured barriers for electrons, in stacks with stoichiometric interfaces, HSE06 was 1.34 eV off on average (42% of their size), mostly too low. That failed our check, as it did no better between like cases than predicting no change. Against 8 measured barriers for electrons, in stacks with oxidised interfaces, HSE06 was 0.80 eV off on average (25% of their size), mostly too low. That failed our check, as it did no better between like cases than predicting no change. A defect's shift of the barrier had the measured sign in 9 of 9 cases in HSE06, as a median over sites, though 7 of those medians were under 0.1 eV. No formation energy or size of a shift was checked. Where this model's barriers differ from a real gate's, a defect inside the oxide can take another charge there, and its energy differs by about its charge times that. In r²SCAN, doubling the cell's area (at one k-point) lowered the formation energies of charged defects inside the oxide by 0.07 to 0.21 eV in HfO₂ (four cases, averaging 3.5% of their mean size) and by 0.4 to 0.5 eV in SiO₂ (three, 23%). It moved two in amorphous Al₂O₃ by −0.1 and +0.7 eV, the second of which had rebuilt the small cell's glass, and two at an interface by up to 0.06 eV. A harder search, from other random starts, agreed within 0.02 eV in 22 of 23 sampled cases, and lowered one O vacancy in a glass by 1.4 eV (23%). Both used only PET-MAD. Further starts from another learned potential lowered 5 of 50 cases by over 0.1 eV, by a median of 0.4 eV (19%) and up to 4.8, and the method says whether this case had those. No search annealed, so a lower form can still be missed, above all in a glass.", "notes": ["In every relaxation with r²SCAN the vacancy hopped or its surroundings rebonded, so those values are of what it became. The place, bonds and peaks given are the first site's, and it may now lie several Å from there.", "In r²SCAN O263 has left its site, 4.5 Å from the electrode's outer plane at interface 2, in the monoclinic HfO₂, for a place 2.3 Å away and 6.8 Å from the electrode's outer plane at interface 2, in the monoclinic HfO₂. So the values are of the defect together with that rearrangement.", "The values in HSE06 are of another structure than r²SCAN's lowest, which doesn't have the same rearrangement.", "It's only metastable here: a relaxation in which the vacancy hopped or its surroundings rebonded gave a lower formation energy, of about 4.11 eV in HSE06.", "In r²SCAN the bonding also changed over 5 Å from the defect (7 bonds), which is particular to this model, and the bands' shifts include that dipole."], "conventions": "A formation energy exchanges atoms with O₂ molecules. Edges and peaks count from the Fermi level, and the near atoms' places from the defect, with z rising through the oxide from interface 1 to 2. The barrier runs from the Fermi level to the oxide's conduction edge, and HSE06's is for its own relaxed stack. The bands' shift fades towards a far electrode because the two are shorted. A peak is one in the density of Kohn–Sham states on the oxide's atoms near the defect, between −5 and +2.8 eV, and isn't a charge transition level. An orbital of both spins that lay wholly on those atoms would count as two states. The defect's charge state counts from the clean site, and is inferred from the count of electrons, the spin and the electrode's gain of Bader electrons, where those agree. Other charge states are given if they were found within 0.7 eV in r²SCAN, or 0.35 in HSE06. The electrode's gain is a tenth to four fifths of the charge, since the oxide's polarisation offsets part of it, and its outer layer can take part. The energy of moving this site's O atom elsewhere is the vacancy's formation energy plus that of the O in its new place, in a separate cell with r²SCAN's structure, so the two don't interact. A negative scavenging energy means that the electrode's interior would take it. An O that is added at the interface often takes another's site and pushes that one along it or into the oxide, so its energy depends on this model's structure.", "the_site_in_the_clean_stack_in_r²SCAN": [{"atom": "O241", "bonds_angstrom": ["Hf 2.14", "Hf 2.15", "Hf 2.22", "Hf 2.28"], "bader_charge": -1.39}], "formation_energy_eV": {"HSE06": 6.39, "LAK": 4.15, "r²SCAN": 4.0}, "inferred_charge_state": {"HSE06": "0", "LAK": "+2", "r²SCAN": "+2"}, "scavenging_energies_eV": {"on an inner site of the electrode's N, which is pushed towards the interface or into it": {"HSE06": 7.42, "LAK": 5.42, "r²SCAN": 4.92}, "in a vacancy of N that the electrode already has": {"HSE06": 2.59, "LAK": -0.03, "r²SCAN": -0.34}}, "moving_its_O_to_the_nearer_interface_eV": {"HSE06": 4.15, "LAK": 1.88, "r²SCAN": 1.65}, "electron_barrier_of_the_clean_interface_eV": {"HSE06": 1.87, "LAK": 1.81, "r²SCAN": 1.71}, "agreement_of_the_functionals": {"formation_energy": "the same sign in all, with a spread of 2.39 eV, or 49% of its mean size"}, "relaxed_structure": {"HSE06": {"bonds_angstrom": {"Hf231": {"O248": 2.02, "O223": 2.09, "O235": 2.13, "O219": 2.14, "O237": 2.23, "O215": 2.24}, "Hf253": {"O245": 2.04, "O267": 2.08, "O263": 2.11, "O269": 2.12, "O237": 2.24, "O257": 2.27}, "Hf225": {"O210": 2.05, "O233": 2.05, "O221": 2.12, "O215": 2.13, "O238": 2.15, "O220": 2.25}, "Hf251": {"O235": 2.0, "O259": 2.05, "O263": 2.09, "O238": 2.1, "O247": 2.13, "O268": 2.45}}, "distances_across_the_vacancy_angstrom": {"Hf231–Hf251": {"now": 3.39, "clean": 3.42}, "Hf225–Hf251": {"now": 3.43, "clean": 3.44}, "Hf231–Hf225": {"now": 3.45, "clean": 3.46}, "Hf231–Hf253": {"now": 3.45, "clean": 3.48}, "Hf253–Hf251": {"now": 3.56, "clean": 3.57}, "Hf253–Hf225": {"now": 3.99, "clean": 4.0}}, "largest_move_of_a_host_atom_angstrom": {"within 5 Å": 0.11, "beyond": 0.03}, "near_atoms_angstrom": {"Hf231": [-1.2, 1.38, -1.06], "Hf253": [-1.22, -0.92, 1.52], "Hf225": [1.39, -0.86, -1.5], "Hf251": [1.44, 1.42, 1.07], "O263": [0.2, 0.39, 2.4], "O235": [0.48, 2.47, -0.34], "O237": [-2.59, -0.01, 0.0], "O238": [2.62, 0.02, 0.03], "O215": [0.19, 0.52, -2.6], "O233": [1.28, -2.5, -0.29], "O221": [-0.3, -1.93, -2.2], "O245": [-1.34, -2.6, 0.39], "O248": [-2.19, 2.47, 0.32], "O219": [-2.46, 0.5, -2.55], "O267": [-2.47, 0.32, 2.62], "O269": [-0.18, -1.99, 3.02], "Hf229": [-0.37, -3.64, -1.07], "O220": [2.84, 0.52, -2.53], "O223": [-1.12, 3.11, -2.23], "O247": [3.13, 2.49, 0.35], "O268": [2.87, 0.42, 2.79], "O259": [1.66, 3.0, 2.36], "O210": [2.35, -1.93, -2.96], "O257": [-2.78, -2.21, 2.55]}}, "r²SCAN": {"bonds_angstrom": {"Hf231": {"O248": 2.05, "O223": 2.05, "O235": 2.13, "O219": 2.15, "O263": 2.17, "O215": 2.22, "O237": 2.27}, "Hf253": {"O269": 1.95, "O245": 1.98, "O263": 2.09, "O267": 2.1, "O237": 2.2, "O257": 2.28}, "Hf225": {"O210": 2.03, "O233": 2.05, "O238": 2.12, "O215": 2.13, "O221": 2.14, "O220": 2.26, "O263": 2.37}, "Hf251": {"O259": 2.03, "O235": 2.05, "O247": 2.12, "O268": 2.16, "O238": 2.19, "O263": 2.26, "O271": 2.28}}, "distances_across_the_vacancy_angstrom": {"Hf231–Hf251": {"now": 3.44, "clean": 3.41}, "Hf225–Hf251": {"now": 3.51, "clean": 3.43}, "Hf231–Hf225": {"now": 3.46, "clean": 3.46}, "Hf231–Hf253": {"now": 3.44, "clean": 3.47}, "Hf253–Hf251": {"now": 3.74, "clean": 3.57}, "Hf253–Hf225": {"now": 4.0, "clean": 3.99}}, "new_bonds_between_host_atoms_angstrom": {"N1–Hf277": 2.64, "N6–Hf279": 2.54, "N11–Hf280": 2.64, "Hf225–O263": 2.37, "Hf231–O263": 2.17, "Hf251–O271": 2.28, "Hf277–O282": 2.44, "Hf278–O294": 2.46, "Hf279–O295": 2.25, "Hf280–O285": 2.39}, "broken_bonds_angstrom": {"Hf130–O149": 3.09, "Hf256–O271": 3.71, "O263–Hf273": 4.0, "O263–Hf279": 4.47, "O265–Hf275": 3.03, "O268–Hf280": 2.9, "O269–Hf277": 3.26}, "largest_move_of_a_host_atom_angstrom": {"within 5 Å": 2.29, "beyond": 0.55}}}, "electrons": {"HSE06": {"oxide_edges_nearest_the_defect_in_the_clean_stack_eV": {"valence": -3.81, "conduction": 1.87}, "those_edges_as_the_layer_of_defects_shifts_them_eV": {"valence": -3.8, "conduction": 1.89}, "peaks_that_it_adds_in_that_gap": [{"eV": -0.73, "state": "filled", "states_on_the_near_atoms": 1.8, "mostly_on": ["Hf231", "Hf253", "Hf225", "Hf251"]}], "bader_electrons_gained_by_the_electrode": 0.0, "bader_charges": {"Hf231": 2.05, "Hf253": 2.54, "Hf225": 2.6, "Hf251": 2.6}, "their_changes_from_the_clean_stack": {"Hf231": -0.72, "Hf253": -0.23, "Hf225": -0.17, "Hf251": -0.17}, "spin_on_the_near_atoms_muB": 0.0, "shift_of_the_oxide's_bands_eV_by_distance_from_that_interface": {"4 Å": 0.01, "8 Å": 0.02, "12 Å": 0.02, "15 Å": 0.01, "18 Å": 0.0}}, "LAK": {"oxide_edges_nearest_the_defect_in_the_clean_stack_eV": {"valence": -2.99, "conduction": 1.81}, "those_edges_as_the_layer_of_defects_shifts_them_eV": {"valence": -3.2, "conduction": 1.61}, "peaks_that_it_adds_in_that_gap": "none found", "bader_electrons_gained_by_the_electrode": 1.13, "bader_charges": {"Hf231": 2.79, "Hf253": 2.76, "Hf225": 2.77, "Hf251": 2.77}, "their_changes_from_the_clean_stack": {"Hf231": 0.01, "Hf253": -0.01, "Hf225": -0.01, "Hf251": 0.0}, "spin_on_the_near_atoms_muB": 0.0, "shift_of_the_oxide's_bands_eV_by_distance_from_that_interface": {"4 Å": -0.2, "8 Å": -0.16, "12 Å": -0.1, "15 Å": -0.03, "18 Å": 0.03}}, "r²SCAN": {"oxide_edges_nearest_the_defect_in_the_clean_stack_eV": {"valence": -2.87, "conduction": 1.71}, "those_edges_as_the_layer_of_defects_shifts_them_eV": {"valence": -3.07, "conduction": 1.51}, "peaks_that_it_adds_in_that_gap": "none found", "bader_electrons_gained_by_the_electrode": 1.1, "bader_charges": {"Hf231": 2.73, "Hf253": 2.71, "Hf225": 2.72, "Hf251": 2.72}, "their_changes_from_the_clean_stack": {"Hf231": 0.01, "Hf253": -0.01, "Hf225": -0.01, "Hf251": 0.0}, "spin_on_the_near_atoms_muB": 0.0, "shift_of_the_oxide's_bands_eV_by_distance_from_that_interface": {"4 Å": -0.18, "8 Å": -0.16, "12 Å": -0.1, "15 Å": -0.03, "18 Å": 0.03}}}, "run_times": ["search of the defect's forms with the learned potential PET-MAD, 5 runs (295 to 297 atoms): 111 to 446 s each on 16 vCPUs (AMD EPYC, Intel Xeon).", "relaxation with r²SCAN, 17 runs (295 to 297 atoms): 136 to 879 s each on 16 vCPUs (AMD EPYC).", "single point with r²SCAN, 10 runs (295 to 297 atoms): 256 to 1,535 s each on 32 vCPUs (AMD EPYC).", "relaxation with r²SCAN, 3 runs (295 atoms): 1,142 to 5,411 s each on 32 vCPUs (AMD EPYC, AMD EPYC 9755, Intel Xeon).", "relaxation with r²SCAN, 3 runs (295 to 296 atoms): 23 to 33 s each on one H100.", "relaxations with a learned potential, and not DFT, 5 runs (295 to 297 atoms): 9 to 16 s each on one shared H100.", "single point with r²SCAN, 2 runs (295 atoms): 20 to 41 s each on one H100.", "single point with HSE06, 3 runs (295 to 296 atoms): 188 to 417 s each on one H100.", "relaxation with HSE06, 3 runs (295 to 296 atoms): 43 to 80 s each on one H100.", "single point with HSE06, 4 runs (295 to 297 atoms): 195 to 282 s each on one H200.", "single point with LAK, 5 runs (295 to 297 atoms): 731 to 1,495 s each on 32 vCPUs (AMD EPYC).", "single point with LAK (295 atoms): 45 s on one H100.", "survey of an interstitial's places with the learned potential PET-MAD, 2 runs (297 atoms): 100 to 142 s each on 16 vCPUs (AMD EPYC).", "single point with PBEsol, 5 runs (295 to 297 atoms): 467 to 1,119 s each on 32 vCPUs (AMD EPYC)."]}